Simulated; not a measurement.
{"formula": "LiIn3As2Se2", "space_group": "P-4m2", "property": "band gap", "method": {"name": "HSE06, without phonons or spin–orbit coupling, but for the values that name the coupling", "program": "dft", "known_error": "In our tests on 150 semiconductors to which it gave 1 to 4 eV, HSE06 missed the measured gap by 0.3 eV on average, and was up to about 1 eV too narrow in ionic ones."}, "notes": ["In our tests on 16 gaps under 4 eV, HSE06 with the coupling was 0.2 eV narrower than measured on average, and it can be 1 eV narrower in an ionic crystal."], "structure": {"cell": {"a": 4.246, "c": 11.955}, "sites": [["Li", "1a", 0, 0, 0], ["In", "1d", 0, 0, 0.5], ["In", "2f", 0.5, 0.5, 0.2432], ["As", "2g", 0, 0.5, 0.3714], ["Se", "2g", 0, 0.5, 0.8851]], "relaxed_in": "r²SCAN+rVV10", "starting_structure": "a calculated one, made by putting other elements into a structure from the Materials Project or the Crystallography Open Database and relaxing it with the learned potential PET-OMat"}, "values": {"band_gap_eV": 1.15, "gap_type": "direct", "valence_top_at": "Γ", "conduction_bottom_at": "Γ", "least_direct_gap_eV": 1.15, "band_gap_with_spin_orbit_eV": 1.05}, "ground_state": {"method": "r²SCAN+rVV10", "program": "dft", "energy_above_hull_meV_per_atom": 6, "band_gap_eV": 0.79, "magnetic_order": "none"}, "notes_on_the_results": {"notes": ["The gap with spin–orbit coupling is HSE06's, less the 0.10 eV that the coupling takes from the gap in r²SCAN on this structure."]}, "run_times": {"this_property": ["HSE06 single point with band energies (8 atoms, 147 k-points, bands at 1 k-point): 40 s on 16 vCPUs (Intel Xeon).", "r²SCAN single point, 2 runs (8 atoms): 10 s (50 k-points) and 31 s (196 k-points) on 4 vCPUs (Intel Xeon).", "r²SCAN single point with band energies, 2 runs (8 atoms, 100 k-points): 10 s (bands at 3 k-points) and 25 s (bands at 78 k-points) on 4 vCPUs (Intel Xeon).", "r²SCAN+SOC single point with band energies (8 atoms, 100 k-points, with a search for the band edges over many further k-points): 39 s on 16 vCPUs (Intel Xeon).", "Together these used 26 vCPU-minutes.", "Of these, the runs added for a study of the band edges with spin–orbit coupling (methods run: r²SCAN, r²SCAN+SOC) used 15 vCPU-minutes.", "A calculation may also rest on runs that weren't added for it."]}}